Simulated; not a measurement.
{"formula": "CoPd2Pt", "space_group": "P4mm", "property": "electric field gradients and quadrupole couplings", "method": {"name": "r²SCAN", "program": "our DFT code", "known_error": "These runs use our DFT code's usual PAW data, as the ground state did."}, "notes": ["The gradients are for atoms at rest. Vzz is the tensor's principal value of largest size. A coupling is the size of eQVzz/h, for the isotope's tabulated quadrupole moment Q (Stone, IAEA, INDC(NDS)-0833, 2021). A site's number counts its element's sites in the structure's order.", "Spin–orbit coupling is left out, which can move the gradients at and beside Pt. In our tests it moved some heavy elements' by next to nothing, and Bi's in Bi₂Se₃ by over half.", "We haven't compared a gradient at Pt with measurement, so the known error doesn't cover it.", "The gradients are those of the magnetic state, whose order, uneven filling of the orbitals or slight distortion can give a site a gradient or an asymmetry that the structure's symmetry forbids. Where it makes a site's atoms differ, the largest is given. An NQR line leaves out the hyperfine field of that order, which would split it.", "The remaining notes are on the crystal's structure and ground state.", "r²SCAN puts the magnetic metals Cr, Fe and Co too low in energy beside many of their compounds, so one that has been made can seem unstable, most of all where that element is among its competing phases.", "r²SCAN can give a metal moments that are too large, or that the real one lacks, and can choose the wrong order."], "caution": "Some of these results are doubtful; see the notes after them.", "values": {"sites": {"Co": {"Vzz_1e21_V_per_m2": -6.03, "asymmetry": 0.0, "isotope": "59Co", "quadrupole_coupling_size_MHz": 61.2, "highest_NQR_line_MHz": 13.1}, "Pd1": {"Vzz_1e21_V_per_m2": -1.39, "asymmetry": 0.0, "isotope": "105Pd", "quadrupole_coupling_size_MHz": 22.2, "highest_NQR_line_MHz": 6.67}, "Pd2": {"Vzz_1e21_V_per_m2": 2.17, "asymmetry": 0.0, "isotope": "105Pd", "quadrupole_coupling_size_MHz": 34.7, "highest_NQR_line_MHz": 10.4}, "Pt": {"Vzz_1e21_V_per_m2": 5.46, "asymmetry": 0.0, "Vzz_axis": "along c"}}}, "structure": {"cell": {"a": 2.713, "c": 7.678}, "sites": [["Co", "1a", 0, 0, 0], ["Pd", "1a", 0, 0, 0.4997], ["Pd", "1b", 0.5, 0.5, 0.2325], ["Pt", "1b", 0.5, 0.5, 0.7695]], "relaxed_in": "r²SCAN", "starting_structure": "a calculated one from the Alexandria database"}, "ground_state": {"method": "r²SCAN", "program": "our DFT code", "energy_above_hull_meV_per_atom": 5, "magnetic_order": "ferromagnetic"}, "notes_on_the_results": {"notes": ["By Löwdin's projections in our DFT code, Pt's d orbitals hold 9.01 electrons, and dxy + dx²−y² − (dxz + dyz)/2 − dz² is −0.05, with z along the axis of Vzz. These counts move charge from anions to cations, so they compare only between sites with like neighbours, and to about 0.03 electron. A positive imbalance makes Vzz more positive, but uneven p orbitals, which aren't counted, often outweigh it.", "The gradient at Pd1, Pd2 and Pt is what is left of large parts that cancel. In our repeats of gradients over 0.3 × 10²¹ V/m² that passed our other checks, our DFT code's and VASP's sizes differed by over a quarter at 3 of 36 sites of Pd.", "At Co, Pd1 and Pd2, a coarser mesh of k-points may change the gradient by up to a quarter, or by 0.04 × 10²¹ V/m² where it is small."]}, "run_times": {"this_property": ["Our DFT code, r²SCAN single point with electric field gradients (4 atoms, 17,640 k-points, spin-polarised): 73 s on 16 vCPUs (Intel Xeon).", "Our DFT code, r²SCAN single point with electric field gradients on a coarser k-mesh as a check (4 atoms, 6,776 k-points, spin-polarised): 2.1 min on 4 vCPUs (Intel Xeon).", "Our DFT code, r²SCAN single point (4 atoms, 3,468 k-points, spin-polarised): 2.9 min on 4 vCPUs (AMD EPYC).", "Together these used 39 vCPU-minutes."]}}